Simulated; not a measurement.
{"formula": "AgPdGaO4", "space_group": "Imma", "property": "effective masses", "method": {"name": "r²SCAN without spin–orbit coupling or phonons, as the bare bands' conductivity masses, averaged over each edge's carriers at 300 K", "program": "The DFT code and BoltzTraP2 26.3.1"}, "notes": ["A carrier's mass is the harmonic mean over directions.", "The distance to the next band is the least at one k-point, among the states within 0.1 eV of the edge.", "Coordinates of k are in the reciprocal axes of the conventional cell.", "The remaining notes are on the crystal's structure and ground state.", "r²SCAN puts Cu's and Ag's filled d levels too high, so such a compound's gap is typically 0.8 to 1.5 eV too narrow, and can close."], "caution": "Some of these results are doubtful; see the notes after them.", "values": {"electron_mass_mₑ": 0.53, "electron_masses_by_direction_mₑ": {"along a": 0.43, "along c": 0.48, "along b": 0.79}, "electron_density_of_states_mass_mₑ": 0.52, "effective_density_of_conduction_states_at_300_K_per_cm3": 9.5e+18, "conduction_bottom_at": "zone-boundary point k = (0, 0, 1)", "distance_to_the_next_conduction_band_eV": 0.6, "hole_mass_mₑ": 2.6, "hole_masses_by_direction_mₑ": {"along b": 1.9, "along a": 2.8, "along c": 3.3}, "hole_density_of_states_mass_mₑ": 4.3, "effective_density_of_valence_states_at_300_K_per_cm3": 2.2e+20, "valence_top_at": "near k = (0, 0.26, 0)", "distance_to_the_next_valence_band_eV": 0.06}, "structure": {"cell": {"a": 6.026, "b": 6.33, "c": 8.724}, "sites": [["Ag", "4e", 0, 0.25, 0.6406], ["Pd", "4a", 0, 0, 0], ["Ga", "4c", 0.25, 0.25, 0.25], ["O", "8h", 0, 0.0462, 0.2313], ["O", "8i", 0.2132, 0.25, 0.0183]], "relaxed_in": "r²SCAN", "starting_structure": "a calculated one from the Alexandria database"}, "ground_state": {"method": "r²SCAN", "program": "dft", "energy_above_hull_meV_per_atom": 46, "magnetic_order": "none"}, "notes_on_the_results": {"notes": ["The gap of these bands, 0.40 eV, is well under HSE06's with spin–orbit coupling, 1.24, so their edges may be other states than the real ones, or have other shapes."], "on_the_method": {"known_error": "These bands' gap is far from HSE06's, which our tests don't cover, and a light band's mass can then be off by a factor of two or more."}}, "run_times": {"this_property": ["r²SCAN single point with band energies, 3 runs (14 atoms, 5×5×5 k-mesh): from 14 s (bands at 1 k-point) to 21 s (bands at 64 k-points) on 4 vCPUs (AMD EPYC), summing to 54 s.", "r²SCAN single point with band energies, 4 runs (14 atoms, 5×5×5 k-mesh): from 11 s (bands at 320 k-points) to 20 s (bands at 283 k-points) on 16 vCPUs (AMD EPYC), summing to 60 s.", "BoltzTraP2, band interpolation and Boltzmann transport (14 atoms, 6 bands, 592 irreducible k-points): 31 s on 4 vCPUs (AMD EPYC).", "Together these used 22 vCPU-minutes."]}}